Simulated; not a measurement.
{"formula": "BaSr2Ca2F10", "space_group": "I4/mmm", "property": "orbital make-up of the electronic states", "method": {"name": "r²SCAN, with Löwdin's projections of the states", "program": "our DFT code", "known_error": "In our tests on 61 crystals, our DFT code and VASP agreed within 0.05 eV on a centre and 1 point on a share nine times in ten, but another choice of orbitals often changes a share by 10 to 60% of itself, and typically moves a centre by 0.1 eV, or by 0.3 for an early metal's d and 0.7 for a metal's p."}, "notes": ["Our DFT code projects the states on free atoms' orbitals, made orthogonal by Löwdin's method, and our own script averages over energy, so counts and shares are approximate.", "A shell's centre is the mean energy of the middle 80% of its filled states, over all its element's atoms, and its marks are the means around their 10% and 90% points. Its count includes its share of the bonds, so a formally empty shell has one too.", "What a shell has below the lowest energy that is counted, as in the 2s bands of N, O and F, is left out, so its count can be short.", "Energies are from the valence-band top, and states are counted down to −12 eV, or −17 for Ba 5p. A shell may have gaps between its marks, so its centre is a mean and needn't be a level. Weight in a distant band can pull a mark far out, and the centre too.", "The shares of the highest filled and the lowest empty state are means over any states that are degenerate with them. Those within 0.3 eV can differ, since a flatter band nearby can outweigh that state.", "The rest of the states lies in shells that aren't named, such as most elements' outer s, or in no orbital, as between the atoms. At the lowest empty state it is so large that the named shells are a poor description. Most metals' empty p shells aren't projected on, so their neighbours' counts and shares take in part of that weight.", "The empty d shells of Ba, Sr and Ca are projected on for the shares, and not for the counts.", "The d shells of Ba, Sr and Ca are wide enough to take in part of the neighbours' states, so their weight in the filled states can be too high.", "These states are calculated without spin–orbit coupling, which would split Ba 5p.", "The remaining notes are on the crystal's structure and ground state.", "The gap of a halide in r²SCAN is typically 25 to 35% too narrow, by our tests."], "values": {"filled_shells": {"Ba 5p": {"electrons_per_atom": 5.9, "centre_eV": -8.12, "lower_mark_eV": -8.3, "upper_mark_eV": -6.0}, "F 2p": {"electrons_per_atom": 5.8, "centre_eV": -0.95, "lower_mark_eV": -1.7, "upper_mark_eV": -0.2}}, "shares_within_0.3_eV_of_the_valence_band_top_percent": {"F 2p": 97, "the rest": 2}, "shares_within_0.3_eV_of_the_conduction_band_bottom_percent": {"Ba 5d": 63, "F 2p": 10, "Sr 4d": 3, "the rest": 24}, "shares_of_the_highest_filled_state_percent": {"F 2p": 99, "Sr 4d": 1}, "shares_of_the_lowest_empty_state_percent": {"Ba 5d": 34, "F 2p": 5, "Sr 4d": 1, "the rest": 60}}, "structure": {"cell": {"a": 4.029, "c": 29.048}, "sites": [["Ba", "2a", 0, 0, 0], ["Sr", "4e", 0, 0, 0.3918], ["Ca", "4e", 0, 0, 0.2044], ["F", "4d", 0, 0.5, 0.25], ["F", "8g", 0, 0.5, 0.0576], ["F", "8g", 0, 0.5, 0.1585]], "relaxed_in": "r²SCAN", "starting_structure": "a calculated one, made by putting other elements into a structure from the Materials Project or the Crystallography Open Database and relaxing it with the learned potential PET-OMat"}, "ground_state": {"method": "r²SCAN", "program": "our DFT code", "energy_above_hull_meV_per_atom": 32, "magnetic_order": "none"}, "notes_on_the_results": {"notes": ["The highest energy at which Ba 5p holds most of the states is −7.68 eV, and the next band begins 5.35 eV above that."]}, "run_times": {"this_property": ["Our DFT code, r²SCAN single point with density of states, 2 runs (15 atoms, 7×7×7 k-mesh, 14×14×14 k-mesh for the density of states): 28 to 29 s each on 16 vCPUs (AMD EPYC).", "Of these, the runs added for the analysis of the shells (methods run: r²SCAN) used 7.7 vCPU-minutes.", "Of these, the runs added for the analysis of the band edges (methods run: r²SCAN) used 7.5 vCPU-minutes.", "A calculation may also rest on runs that weren't added for it."]}}